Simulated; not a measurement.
{"formula": "PdRhO3", "space_group": "Cmmm", "property": "magnetic moments under pressure", "method": {"name": "r²SCAN, from cells of slightly less and more volume with the shape and atoms relaxed, at 0 K", "program": "dft", "known_error": "In our tests of r²SCAN on three strongly magnetic metals, the net moment's fall with pressure was within 12% of the measured one in two of them, but three times too small in YFe₂, and in 29 crystals whose d ln m/d ln V was 1 or more, another meta-GGA found no magnetic order in half, and typically differed by a factor of two in the rest."}, "notes": ["The remaining notes are on the crystal's structure and ground state.", "Without a U, r²SCAN can turn an insulating oxide or halide with moments into a metal.", "r²SCAN can give a metal moments that are too large, or that the real one lacks, and can choose the wrong order."], "caution": "Some of these results are doubtful; see the notes after them.", "structure": {"cell": {"a": 7.304, "b": 9.996, "c": 3.066}, "sites": [["Pd", "2a", 0, 0, 0], ["Pd", "2b", 0.5, 0, 0], ["Rh", "4f", 0.25, 0.25, 0.5], ["O", "4j", 0, 0.1441, 0.5], ["O", "8p", 0.1883, 0.3642, 0]], "relaxed_in": "r²SCAN", "starting_structure": "a calculated one from the Alexandria database"}, "values": {"log_moment_slope_with_log_volume": 1.85, "hydrostatic_bulk_modulus_GPa": 207}, "ground_state": {"method": "r²SCAN", "program": "dft", "energy_above_hull_meV_per_atom": 82, "magnetic_order": "antiferromagnetic"}, "notes_on_the_results": {"notes": ["With 2% less and more volume (steps of 0.02 in ln V), and the shape and atoms relaxed, in the same magnetic order, the pressure changes by +4.34 and −3.93 GPa, which is a bulk modulus of 207 GPa. Each 1% of volume changes a by 0.49%, b by 0.21% and c by 0.30%.", "The integral of the spin density's size, which is 0.15 μB per atom, changes by −3.68% when squeezed and by +3.72% when stretched, so d ln m/d ln V is 1.85.", "Its elastic constants didn't settle whether the structure is mechanically stable, and these results are for it with its symmetry kept."]}, "run_times": {"this_property": ["r²SCAN relaxation in a fixed cell, 6 runs (10 atoms, 784 k-points, spin-polarised): from 14 s (2 steps) to 67 s (4 steps) on 16 vCPUs, summing to 5.1 min."]}}